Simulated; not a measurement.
{"formula": "MoPd12Zn3", "space_group": "P4/mmm", "property": "orbital make-up of the electronic states", "method": {"name": "r²SCAN, with Löwdin's projections of the states", "program": "our DFT code", "known_error": "In our tests on 61 crystals, our DFT code and VASP agreed within 0.05 eV on a centre and 1 point on a share nine times in ten, but another choice of orbitals often changes a share by 10 to 60% of itself, and typically moves a centre by 0.1 eV, or by 0.3 for an early metal's d and 0.7 for a metal's p."}, "notes": ["Our DFT code projects the states on free atoms' orbitals, made orthogonal by Löwdin's method, and our own script averages over energy, so counts and shares are approximate.", "A shell's centre is the mean energy of the middle 80% of its filled states, over all its element's atoms, and its marks are the means around their 10% and 90% points. Its count includes its share of the bonds, so a formally empty shell has one too.", "In our tests against measurement (in arXiv:1505.05245 and arXiv:2007.11150), r²SCAN put the d states of Zn and Cd 1.6 to 3.2 eV too high.", "Energies are from the Fermi level, and states are counted down to −12 eV, or −17 for Mo 4d and Zn 3d. A shell may have gaps between its marks, so its centre is a mean and needn't be a level. Weight in a distant band can pull a mark far out, and the centre too.", "Densities of states are of both spins, and are converged to about 5%, except beside narrow peaks and in dips. Those at the Fermi level are averaged over about 0.1 eV, so beside a steep edge they take in its tail.", "The rest of the states lies in shells that aren't named, such as most elements' outer s, or in no orbital, as between the atoms. Most metals' empty p shells aren't projected on, so their neighbours' counts and shares take in part of that weight."], "values": {"filled_shells": {"Mo 4d": {"electrons_per_atom": 5.0, "centre_eV": -3.16, "lower_mark_eV": -5.5, "upper_mark_eV": -0.5}, "Pd 4d": {"electrons_per_atom": 9.3, "centre_eV": -2.8, "lower_mark_eV": -4.9, "upper_mark_eV": -0.8}, "Zn 3d": {"electrons_per_atom": 10.0, "centre_eV": -6.92, "lower_mark_eV": -7.0, "upper_mark_eV": -6.3}}, "states_at_the_fermi_level_per_eV_per_atom": 0.73, "mean_states_per_eV_per_atom_in_ranges_from_the_fermi_level": {"−1.5 to 0 eV": 1.24, "−0.3 to 0 eV": 1.02, "0 to 0.3 eV": 0.6, "0 to 1.5 eV": 0.48}, "shares_at_the_fermi_level_percent": {"Pd 4d": 76, "Mo 4d": 8, "the rest": 16}, "states_at_the_fermi_level_per_eV_per_atom_of_its_element": {"Mo 4d": 0.94, "Pd 4d": 0.74, "Zn 3d": 0.012}}, "structure": {"cell": {"a": 3.865, "c": 15.653}, "sites": [["Mo", "1a", 0, 0, 0], ["Pd", "1c", 0.5, 0.5, 0], ["Pd", "1d", 0.5, 0.5, 0.5], ["Pd", "2h", 0.5, 0.5, 0.2485], ["Pd", "4i", 0, 0.5, 0.1224], ["Pd", "4i", 0, 0.5, 0.3753], ["Zn", "1b", 0, 0, 0.5], ["Zn", "2g", 0, 0, 0.2544]], "relaxed_in": "r²SCAN", "starting_structure": "a calculated one from the Alexandria database"}, "ground_state": {"method": "r²SCAN", "program": "our DFT code", "energy_above_hull_meV_per_atom": 43, "magnetic_order": "none"}, "notes_on_the_results": {"notes": ["Within 1.5 eV of the Fermi level the density of states, per eV and atom and averaged over about 0.1 eV, is highest (2.01) at −1.45 eV. Within 1.5 eV of the Fermi level it is lowest (0.26) at +1.20 eV."]}, "run_times": {"this_property": ["Our DFT code, r²SCAN single point with density of states (16 atoms, 243 k-points, 1,445-point k-mesh for the density of states): 50 s on 16 vCPUs (Intel Xeon)."]}}